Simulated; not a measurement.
{"material": "amorphous SiO₂/largely crystalline HfO₂ with an oxide layer of 50% Mg and 50% W, at 3.6×10¹⁴ cations/cm²", "family": "thinner and thicker dipole layers between amorphous silica and largely crystalline hafnia", "design": {"dopant": "Mg", "codopant": "W", "share": 50, "cations": 4}, "added_cations_1e14_per_cm2": {"Mg": 1.81, "W": 1.81}, "method": "Learned potentials made this structure. NEP89 quenched the two films, and PET-MAD relaxed them, and then, with every mass set to 25 u, melted the middle of the stack at 5000 K, held it at 3200 K for 4.5 ps, cooled it to 1400 K in 9 ps and then to 100 K, and relaxed it. r²SCAN at 500 eV (PAW, Γ point, dipole correction) then relaxed it for up to 12 steps, towards 0.12 eV/Å. Atoms tagged 0 stayed where the potentials put them, and those tagged 2 moved as one body. The undoped stacks' and crystalline oxides' values were calculated beforehand in the DFT code, with the same PAW files. A threshold shift is the vacuum step of a blank, which is the same stack with a layer of HfO₂, less this stack's. The blank's layer has as many cations as this one. What HSE06 adds to the blank is taken from a blank with eight. No cell was tested for whether bonds still join the silica to the hafnia.", "check_against_measurements": "At this dose the method failed its check. With La, Al and Y, mean shifts from the blank were 0.165 V off, where predicting no shift gives 0.166, though the three came out in the measured order. From the stack with no layer, which wasn't the check's zero, they were 0.05 V off. The measured values were interpolated or scaled from other doses, and the other elements and quantities are unchecked at this one. Measured with Mg alone, in other stacks: −0.2 V (Ritzenthaler et al., ICICDT 2015) and −0.5 V (Sato et al., VLSI Symposium 2008), both at unknown doses. No measured shift was compared for W.", "limits": "There is no silicon channel, gate metal or fixed charge, and the layer was put at the interface by hand. The potentials have no explicit long-range electrostatics. PET-MAD's energies favour large dipoles more than r²SCAN's do, so it probably exaggerates differences between layers. The slab's free faces can set its gap. The melt's height is fixed by an assumed volume for each oxide, which the added thickness mostly repeats.", "note": "This is one small glass. Its step scatters from glass to glass by 0.6 to 1.2 V, depending on the layer, so only the mean of many is a prediction. A state's shares are as the DFT code divides it among the atoms, and another division would give other shares.", "zero_of_the_shifts": "The blank only adds HfO₂ to HfO₂, which should shift nothing, yet its vacuum step lies 0.21 ± 0.05 V from that of the stack with no layer, for an unknown cause. So the zero of these shifts is unsure by about that much, and those from the blank were mostly more negative than the measured ones.", "threshold_shift_of_all_cells_V": {"mean": -0.209, "standard_error": 0.069, "cells": 128, "mean_from_the_stack_with_no_layer": 0.004}, "r2SCAN": {"vacuum_step_hafnia_less_silica_eV": -1.534, "slab_gap_eV": 3.296, "highest_filled_state_shares": {"O": 0.95, "Si": 0.0, "Hf": 0.05, "W": 0.0, "Mg": 0.0}, "lowest_empty_state_shares": {"O": 0.4, "Si": 0.02, "Hf": 0.01, "W": 0.56, "Mg": 0.01}, "threshold_shift_V": -0.284, "largest_force_left_eV_per_angstrom": 0.552, "dopants": {"Mg": {"effective_coordination_number": 3.82, "oxygen_bond_angstrom": 2.027, "share_of_its_oxygens_on_Si": 0.62, "share_of_its_oxygens_on_Hf": 0.62}, "W": {"effective_coordination_number": 4.65, "oxygen_bond_angstrom": 1.847, "share_of_its_oxygens_on_Si": 0.4, "share_of_its_oxygens_on_Hf": 0.6}}, "Si_O_Si_bridges": 42, "oxygens_on_one_Si": 12, "O_O_bonds": 0}, "structure_from_the_learned_potentials": {"cell_angstrom": [10.5, 10.5, 28.0], "elements": "O O O Si O O Si Si O O O O O O Si O O Si Si O O O Si O O Si Si Si Si O O O Si Si O O O O O O O O O Si O Si O O O O O O Si Si Si O Si O Si O Si O O Si O Si Si O O O O O O O Hf Hf O O O Hf O O O Hf O Hf Hf O O O O Hf O Hf O O Hf O Hf O Hf O O Hf O Hf O O O O O O Hf O O O O Hf Hf Hf O O O O O Hf O Hf O O O Hf Hf Hf O O Hf O Hf O O O O O O O O W O O W O Mg O Mg O", "tags": "010101000100110001111001111100000010100001110011001100111000000011110011212111122111122221111111211112222122122221112211222111121211211221221121111111111111", "positions_angstrom": [[1.491, 1.993, 8.753], [2.374, 4.347, 10.092], [9.067, 2.102, 5.247], [6.214, 8.954, 10.503], [9.126, 8.83, 7.404], [3.285, 5.885, 12.209], [10.117, 4.784, 8.128], [3.852, 3.66, 6.416], [1.049, 8.034, 7.471], [4.687, 8.579, 10.157], [8.272, 7.332, 5.404], [5.706, 0.946, 7.974], [7.532, 2.084, 9.736], [0.472, 10.103, 8.791], [5.2, 6.271, 7.03], [8.322, 10.027, 5.209], [3.523, 3.583, 7.976], [0.81, 0.858, 9.696], [2.299, 5.699, 10.995], [0.798, 5.461, 11.744], [6.135, 9.527, 12.021], [2.605, 4.09, 5.503], [10.39, 8.672, 8.407], [1.784, 0.359, 10.908], [8.828, 6.086, 11.512], [8.646, 2.11, 10.936], [7.999, 8.253, 13.867], [9.864, 4.906, 11.217], [1.323, 4.971, 5.878], [8.034, 4.657, 5.601], [4.728, 7.453, 6.024], [4.507, 6.543, 8.478], [7.152, 0.854, 8.725], [3.943, 8.838, 6.32], [2.475, 7.055, 9.97], [4.949, 4.838, 6.326], [10.113, 4.714, 9.662], [9.481, 3.463, 7.424], [6.614, 1.457, 5.528], [8.233, 0.871, 7.506], [0.058, 4.29, 5.138], [7.021, 10.014, 9.592], [2.24, 2.188, 12.756], [3.703, 7.775, 9.137], [1.112, 4.947, 7.506], [1.286, 8.006, 5.859], [9.995, 1.487, 10.326], [3.578, 2.107, 10.405], [4.82, 10.1, 5.894], [6.773, 6.34, 7.291], [9.058, 3.554, 11.595], [9.815, 7.997, 9.828], [9.26, 3.594, 5.807], [5.319, 1.043, 6.383], [2.741, 3.01, 9.272], [1.222, 8.483, 16.8], [2.969, 1.202, 11.628], [9.29, 6.03, 7.489], [9.034, 8.709, 5.78], [0.013, 8.662, 5.13], [8.076, 6.075, 6.408], [2.578, 8.879, 5.47], [1.52, 6.485, 5.381], [8.101, 0.973, 5.883], [7.186, 7.67, 10.422], [1.444, 6.894, 16.378], [8.703, 7.598, 10.978], [8.724, 8.439, 12.405], [3.565, 8.89, 7.899], [4.25, 2.17, 5.987], [3.931, 0.239, 12.514], [8.29, 9.598, 14.723], [6.903, 5.458, 22.163], [10.265, 3.554, 18.264], [4.19, 5.695, 22.263], [4.798, 9.044, 18.549], [7.995, 2.087, 17.48], [0.416, 1.563, 16.663], [8.745, 10.2, 17.552], [4.307, 1.792, 22.302], [8.214, 0.344, 22.305], [5.916, 0.393, 18.75], [5.327, 3.55, 18.808], [9.644, 8.776, 18.699], [6.362, 8.02, 14.027], [6.972, 7.386, 21.477], [1.408, 3.651, 20.694], [5.269, 7.408, 22.696], [10.488, 3.575, 22.282], [5.49, 10.388, 14.905], [7.722, 1.574, 15.083], [8.988, 0.874, 13.856], [0.459, 0.32, 14.146], [1.781, 10.477, 16.985], [8.383, 1.322, 19.974], [0.365, 5.773, 16.999], [9.565, 9.166, 22.098], [2.284, 4.509, 19.027], [4.008, 5.368, 18.172], [8.526, 7.311, 17.782], [9.678, 1.544, 18.34], [8.031, 8.143, 22.87], [8.318, 6.268, 20.332], [9.181, 5.195, 21.857], [5.698, 2.042, 20.87], [4.388, 1.868, 18.014], [2.721, 2.202, 21.221], [4.901, 5.482, 20.448], [0.569, 10.289, 18.791], [2.336, 5.108, 21.7], [2.985, 0.084, 22.462], [8.49, 9.099, 20.388], [6.392, 3.964, 20.715], [8.152, 1.161, 12.12], [3.394, 9.722, 20.113], [2.349, 1.683, 18.325], [10.264, 6.855, 22.343], [4.18, 9.022, 21.932], [7.124, 6.974, 16.398], [7.048, 0.414, 16.513], [4.638, 3.742, 22.777], [5.498, 0.103, 22.423], [8.026, 3.382, 21.761], [2.532, 1.084, 15.414], [0.3, 7.207, 19.158], [9.423, 5.504, 18.547], [2.909, 6.248, 16.62], [9.392, 1.887, 21.639], [10.086, 2.622, 13.95], [0.213, 0.438, 22.25], [3.588, 3.571, 17.043], [6.876, 3.717, 17.321], [6.834, 0.202, 20.797], [1.595, 3.377, 17.258], [3.709, 8.348, 13.977], [2.884, 7.436, 22.158], [1.694, 0.306, 20.729], [3.994, 7.282, 18.788], [1.3, 6.913, 20.951], [5.805, 8.856, 20.529], [0.358, 1.91, 20.181], [0.007, 5.13, 20.338], [0.842, 8.882, 21.066], [6.229, 8.671, 17.057], [7.694, 4.262, 19.091], [8.299, 5.026, 16.576], [5.786, 5.608, 17.004], [1.297, 1.981, 14.333], [5.693, 2.05, 16.581], [3.729, 10.261, 17.392], [4.988, 9.464, 13.521], [1.061, 6.684, 14.794], [9.866, 5.587, 15.246], [1.458, 3.612, 15.255], [2.75, 6.596, 13.856], [8.463, 6.946, 14.752]]}, "structure_after_r2SCAN": {"cell_angstrom": [10.5, 10.5, 28.0], "elements": "O O O Si O O Si Si O O O O O O Si O O Si Si O O O Si O O Si Si Si Si O O O Si Si O O O O O O O O O Si O Si O O O O O O Si Si Si O Si O Si O Si O O Si O Si Si O O O O O O O Hf Hf O O O Hf O O O Hf O Hf Hf O O O O Hf O Hf O O Hf O Hf O Hf O O Hf O Hf O O O O O O Hf O O O O Hf Hf Hf O O O O O Hf O Hf O O O Hf Hf Hf O O Hf O Hf O O O O O O O O W O O W O Mg O Mg O", "tags": "010101000100110001111001111100000010100001110011001100111000000011110011212111122111122221111111211112222122122221112211222111121211211221221121111111111111", "positions_angstrom": [[1.491, 1.993, 8.753], [2.385, 4.38, 10.136], [9.067, 2.102, 5.247], [6.227, 8.942, 10.413], [9.126, 8.83, 7.404], [3.197, 5.982, 12.315], [10.117, 4.784, 8.128], [3.852, 3.66, 6.416], [1.049, 8.034, 7.471], [4.68, 8.591, 10.151], [8.272, 7.332, 5.404], [5.706, 0.946, 7.974], [7.419, 2.001, 9.852], [0.535, 10.027, 8.981], [5.2, 6.271, 7.03], [8.322, 10.027, 5.209], [3.523, 3.583, 7.976], [0.794, 0.91, 9.737], [2.264, 5.736, 11.063], [0.743, 5.442, 11.759], [6.226, 9.631, 11.889], [2.605, 4.09, 5.503], [10.39, 8.672, 8.407], [1.693, 0.669, 11.101], [8.783, 6.077, 11.454], [8.636, 2.082, 10.948], [8.409, 8.514, 13.619], [9.817, 4.888, 11.202], [1.323, 4.971, 5.878], [8.034, 4.657, 5.601], [4.728, 7.453, 6.024], [4.507, 6.543, 8.478], [7.152, 0.854, 8.725], [3.943, 8.838, 6.32], [2.473, 7.063, 9.992], [4.949, 4.838, 6.326], [10.134, 4.677, 9.66], [9.481, 3.463, 7.424], [6.614, 1.457, 5.528], [8.233, 0.871, 7.506], [0.058, 4.29, 5.138], [7.064, 9.929, 9.456], [2.569, 2.597, 12.737], [3.695, 7.77, 9.14], [1.112, 4.947, 7.506], [1.286, 8.006, 5.859], [9.912, 1.577, 10.12], [3.634, 2.159, 10.318], [4.82, 10.1, 5.894], [6.773, 6.34, 7.291], [8.947, 3.567, 11.546], [9.81, 7.843, 9.699], [9.26, 3.594, 5.807], [5.319, 1.043, 6.383], [2.722, 3.058, 9.262], [1.256, 9.24, 16.623], [3.026, 1.442, 11.636], [9.29, 6.03, 7.489], [9.034, 8.709, 5.78], [0.013, 8.662, 5.13], [8.076, 6.075, 6.408], [2.578, 8.879, 5.47], [1.52, 6.485, 5.381], [8.101, 0.973, 5.883], [7.131, 7.61, 10.346], [1.563, 7.699, 16.124], [8.676, 7.545, 10.82], [8.834, 8.569, 12.069], [3.565, 8.89, 7.899], [4.25, 2.17, 5.987], [4.028, 0.475, 12.461], [9.156, 9.676, 14.432], [7.04, 6.28, 21.879], [10.372, 4.376, 18.068], [4.328, 6.517, 21.979], [4.86, 9.849, 18.269], [8.113, 2.903, 17.2], [0.533, 2.514, 16.386], [8.88, 11.015, 17.316], [4.445, 2.614, 22.018], [8.352, 1.165, 22.021], [5.951, 1.243, 18.392], [5.362, 4.318, 18.469], [9.82, 9.567, 18.396], [6.789, 8.622, 14.11], [7.11, 8.207, 21.192], [1.546, 4.473, 20.41], [5.406, 8.23, 22.412], [10.626, 4.397, 21.998], [5.684, 10.917, 14.757], [8.068, 1.773, 14.884], [9.452, 1.063, 13.875], [1.092, 0.894, 14.604], [1.805, 11.277, 16.643], [8.5, 2.15, 19.687], [0.601, 6.474, 16.784], [9.702, 9.987, 21.814], [2.412, 5.391, 18.754], [4.156, 6.189, 17.926], [8.757, 8.13, 17.428], [9.799, 2.381, 18.075], [8.169, 8.965, 22.585], [8.455, 7.09, 20.048], [9.318, 6.016, 21.573], [5.835, 2.863, 20.585], [4.358, 2.717, 17.435], [2.859, 3.023, 20.937], [5.038, 6.304, 20.164], [0.718, 11.133, 18.457], [2.474, 5.929, 21.416], [3.123, 0.906, 22.178], [8.627, 9.92, 20.104], [6.53, 4.785, 20.431], [8.466, 1.083, 12.186], [3.524, 10.537, 19.84], [2.423, 2.622, 18.12], [10.401, 7.676, 22.058], [4.318, 9.844, 21.648], [7.314, 7.706, 16.09], [7.085, 1.155, 16.469], [4.775, 4.564, 22.493], [5.636, 0.924, 22.139], [8.163, 4.204, 21.477], [2.934, 2.368, 15.551], [0.435, 8.001, 18.897], [9.528, 6.315, 18.29], [3.071, 7.087, 16.266], [9.53, 2.709, 21.355], [10.438, 2.855, 13.53], [0.35, 1.259, 21.966], [3.653, 4.534, 16.674], [6.97, 4.511, 17.09], [6.972, 1.024, 20.513], [1.668, 4.311, 17.023], [4.106, 8.616, 13.94], [3.021, 8.257, 21.874], [1.832, 1.127, 20.445], [4.033, 8.103, 18.53], [1.438, 7.734, 20.667], [5.943, 9.678, 20.245], [0.478, 2.719, 19.914], [0.14, 5.946, 20.07], [0.98, 9.703, 20.781], [6.407, 9.443, 16.902], [7.787, 5.057, 18.864], [8.462, 5.764, 16.458], [5.935, 6.437, 16.758], [1.591, 2.751, 14.29], [5.876, 2.898, 16.166], [3.737, 11.004, 17.086], [5.222, 9.865, 13.445], [1.191, 7.457, 14.555], [10.225, 6.099, 14.97], [1.352, 4.523, 14.927], [2.98, 6.899, 13.972], [8.655, 7.137, 14.424]]}, "run_times": ["melt and quench of 2 cells with the learned potential PET-MAD, 64 runs (156 atoms): 2,168 to 6,032 s each on 4 vCPUs (AMD EPYC, Intel Xeon).", "r²SCAN relaxation, 128 runs (156 atoms): 76 to 901 s each on 16 vCPUs (AMD EPYC, Intel Xeon).", "HSE06 single point, 4 runs (156 atoms): 387 to 695 s each on 16 vCPUs (AMD EPYC)."]}